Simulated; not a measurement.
{"formula": "NbGa2Al", "space_group": "I4/mmm", "property": "electric field gradients and quadrupole couplings", "method": {"name": "r²SCAN", "program": "dft", "known_error": "In our tests on 74 crystals, 83 quadrupole couplings of various elements lay typically 10% from the measured ones, and within 25% four times in five, though small ones can be far off."}, "notes": ["The gradients are for atoms at rest. Vzz is the tensor's principal value of largest size. A coupling is the size of eQVzz/h, for the isotope's tabulated quadrupole moment Q (Stone, IAEA, INDC(NDS)-0833, 2021)."], "caution": "Some of these results are doubtful; see the notes after them.", "values": {"sites": {"Nb": {"Vzz_1e21_V_per_m2": -5.26, "asymmetry": 0.0, "isotope": "93Nb", "quadrupole_coupling_size_MHz": 40.7, "highest_NQR_line_MHz": 6.78}, "Ga": {"Vzz_1e21_V_per_m2": -4.32, "asymmetry": 0.0, "isotope": "69Ga", "quadrupole_coupling_size_MHz": 17.9, "highest_NQR_line_MHz": 8.93}, "Al": {"Vzz_1e21_V_per_m2": 4.22, "asymmetry": 0.0, "Vzz_axis": "along c", "isotope": "27Al", "quadrupole_coupling_size_MHz": 15.0, "highest_NQR_line_MHz": 4.49}}}, "structure": {"cell": {"a": 3.804, "c": 8.594}, "sites": [["Nb", "2a", 0, 0, 0], ["Ga", "4d", 0, 0.5, 0.25], ["Al", "2b", 0, 0, 0.5]], "relaxed_in": "r²SCAN", "starting_structure": "a calculated one, made by putting other elements into a structure from the Materials Project or the Crystallography Open Database and relaxing it with the learned potential PET-OMat"}, "ground_state": {"method": "r²SCAN", "program": "dft", "energy_above_hull_meV_per_atom": 51, "magnetic_order": "none"}, "notes_on_the_results": {"notes": ["By Löwdin's projections, Al's p orbital along the axis of Vzz holds 0.49 electrons, and the two across it 0.69 each on average. These counts move charge from anions to cations, so they compare only between sites with like neighbours, and to about 0.03 electron. In our tests such counts followed large changes of a gradient, but not always those of about 10%.", "At Nb and Ga, a coarser mesh of k-points may change the gradient by up to a quarter, or by 0.04 × 10²¹ V/m² where it is small.", "The remaining notes are on the crystal's structure and ground state.", "The crystal lies 51 meV per atom above another structure of this formula, one from Alexandria in space group I-4m2."]}, "run_times": {"this_property": ["r²SCAN single point with electric field gradients (4 atoms, 16,200 k-points): 17 s on 16 vCPUs (Intel Xeon).", "r²SCAN single point with electric field gradients (4 atoms, 6,912 k-points): 38 s on 4 vCPUs (Intel Xeon).", "r²SCAN single point (4 atoms, 3,888 k-points): 29 s on 4 vCPUs (Intel Xeon).", "Together these used 9.0 vCPU-minutes."]}}